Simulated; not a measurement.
{"formula": "Sc2Ti4Sn3N3", "space_group": "C2/c", "property": "Mössbauer parameters", "of": {"nucleus": "119Sn"}, "method": {"name": "r²SCAN", "program": "dft", "known_error": "In our tests its isomer shifts missed 27 measured ones by 0.12 mm/s on average, and its splittings were typically a quarter off, and too large for tin(II)."}, "notes": ["The parameters are for atoms at rest. Velocities are for the γ ray of 23.87 keV. The splitting has the sign of eQVzz, for the excited level's tabulated quadrupole moment Q of −132 mb (Stone, IAEA, INDC(NDS)-0833, 2021). A site's number counts its element's sites in the structure's order.", "The isomer shift is against CaSnO₃ or SnO₂, from the density at the nucleus by a straight line that is fitted to the measured shifts of 27 sites. How well it ranks similar crystals hasn't been tested.", "Spin–orbit coupling is left out, which can move the gradients at and beside Sn. In our tests it moved some heavy elements' by next to nothing, and Bi's in Bi₂Se₃ by over half."], "structure": {"cell": {"a": 9.57, "b": 5.533, "c": 14.119, "beta": 103.07}, "sites": [["Sc", "8f", 0.052, 0.0814, 0.9124], ["Ti", "8f", 0.1087, 0.4145, 0.0765], ["Ti", "8f", 0.2254, 0.4182, 0.4236], ["Sn", "4e", 0, 0.5619, 0.25], ["Sn", "8f", 0.1779, 0.0938, 0.2506], ["N", "4c", 0.25, 0.25, 0], ["N", "8f", 0.085, 0.2536, 0.5001]], "relaxed_in": "r²SCAN", "starting_structure": "a calculated one from the Open Quantum Materials Database"}, "values": {"sites": {"Sn1": {"isomer_shift_mm_per_s": 2.05, "quadrupole_splitting_mm_per_s": 2.3, "Vzz_1e21_V_per_m2": -27.7, "asymmetry": 0.05, "Vzz_axis": "at 37° to its shortest bond (to Ti)"}, "Sn2": {"isomer_shift_mm_per_s": 2.04, "quadrupole_splitting_mm_per_s": 2.3, "Vzz_1e21_V_per_m2": -27.7, "asymmetry": 0.04, "Vzz_axis": "at 41° to its shortest bond (to Sc)"}}, "mean_isomer_shift_mm_per_s": 2.04}, "ground_state": {"method": "r²SCAN", "program": "dft", "energy_above_hull_meV_per_atom": 38, "magnetic_order": "none"}, "notes_on_the_results": {"notes": ["By Löwdin's projections, Sn1's valence shell holds 1.45 s and 2.97 p electrons, of which the p orbital along the axis of Vzz holds 1.27 electrons, and the two across it 0.85 each on average; Sn2's valence shell holds 1.45 s and 2.97 p electrons, of which the p orbital along the axis of Vzz holds 1.27 electrons, and the two across it 0.85 each on average. These counts move charge from anions to cations, so they compare only between sites with like neighbours, and to about 0.03 electron. In our tests such counts followed large changes of a gradient, but not always those of about 10%. In a few test crystals an s electron was worth about +3.6 mm/s of shift, and a p electron −0.4."]}, "run_times": {"this_property": ["r²SCAN single point with electric field gradients, 2 runs (24 atoms): 23 s (243 k-points) and 53 s (576 k-points) on 16 vCPUs (AMD EPYC).", "r²SCAN single point (24 atoms, 243 k-points): 23 s on 16 vCPUs (AMD EPYC).", "Together these used 26 vCPU-minutes."]}}